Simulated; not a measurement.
{"subject": "InP with Pb on 3.12% of the In sites (6.1×10²⁰ cm⁻³)", "series": ["Dopants on 3.12% of the In sites of InP (6.1×10²⁰ cm⁻³)", "Pb on In in InP"], "host": {"name": "InP", "space_group": "F-43m", "conventional_vectors_ang": {"a": [5.886, 0.0, 0.0], "b": [0.0, 5.886, 0.0], "c": [0.0, 0.0, 5.886]}, "about": "Its lattice was relaxed beforehand in our DFT code, with r²SCAN+rVV10.", "conduction_edge_at": "Γ", "valence_edge_at": "Γ"}, "cell": {"about": "One neutral dopant in a periodic cell with the undoped lattice, so the dopants form an ordered array, all of them substitutional, with no pairs, clusters or compensating defects. It doesn't show whether so much can be dissolved, or how much of it would be active in a real sample. In particular, one neutral dopant can't form a negative DX centre by taking another's electron.", "formula": "In31P32Pb", "nearest_dopants_apart_ang": 11.8, "vectors_ang": [[11.771, 0.0, 0.0], [0.0, 11.771, 0.0], [0.0, 0.0, 11.771]]}, "structure": {"method": "r²SCAN in VASP 6.6.1 (our patched build), on a k-mesh of 3×3×3, through Γ, with our own optimiser. PBEsol first relaxed 6 starts with no symmetry in a cell of 64 atoms: the dopant on its site, with its neighbours moved out or in, with a bond broken in either of two ways, and shaken. r²SCAN then relaxed the lowest few there, each with the symmetry that it nearly had, and the best once more with no symmetry and a bond stretched. A form with less symmetry is taken only if it's lower by about 0.03 eV. In r²SCAN, a dopant whose valence differs from the replaced atom's began with a moment, and unless one is given lost it, or was lower without it. A hybrid's own relaxation, which wasn't run, might trap a carrier that this leaves free.", "site": "In site, beside 4 P", "point_group": "-43m", "keeps_the_site's_symmetry": true, "dopant's_move_ang": 0.0, "bonds_ang": ["P 2.697", "P 2.697", "P 2.697", "P 2.697"], "moment_bohr_magnetons": 0.93, "the_replaced_atom's_bonds_ang": ["P 2.549", "P 2.549", "P 2.549", "P 2.549"], "atoms_near_the_dopant_ang": ["Pb 0.000 0.000 0.000", "P 1.557 1.557 1.557", "P 1.557 -1.557 -1.557", "P -1.557 1.557 -1.557", "P -1.557 -1.557 1.557"]}, "lattice_strain": {"method": "r²SCAN in VASP 6.6.1 (our patched build): the doped cell's stress, less the undoped cell's and corrected for the plane waves' cutoff and the forces left on its atoms, over the host's stiffness. This is the strain that would free the cell, to first order, averaged over the dopant's orientations. It includes the free carriers' own effect. The bands below are at the undoped lattice, and the gap's further change is the undoped host's under this strain, in r²SCAN.", "known_error": "Against measured lattices, for 17 dopants in Si, Ge, diamond, GaAs, GaSb and two oxides, the median error in the strain over the dopants' density was 0.25 Å³, or 9%, with every sign right, which passed our check. In those oxides, Nb's in SrTiO₃ was 1% too large, and Sn's in In₂O₃ 37% too small. It has no layered host.", "mean_linear_strain_percent": 0.246, "linear_strain_over_the_dopants'_density_ang3": 4.01, "gap's_further_change_eV": -0.043}, "bands": {"method": "Each method is a self-consistent run in VASP 6.6.1 (our patched build) on the structure above, with a Gaussian smearing of 0.08 eV and no spin–orbit coupling. Our own script unfolds its orbitals by projecting them on the host's Bloch states. A doped cell's band edge is where most of the weight of the host's edge state has gone, so the dopant's own states may lie in the gap beyond it. Where the dopant splits degenerate states, an edge or valley is the mean of those that fold onto one k-point of the cell. Changes are from the same cell with no dopant, and an edge's own shift is against the mean potential at the cores of the host's atoms beyond the dopant's neighbours. A share on an atom is that of the weight within all the atoms' spheres. Carriers count as free where over half of their orbital (or 35%, if that gives a whole number of them) lies on the host's few states nearest the edge, or nearly all on its nearest dozen, and the edge itself holds some. Two filled orbitals that share one such state evenly count as one. The plane waves reach 330 eV, with the PAW files In_d_GW, P_GW and Pb_d_GW. Levels are from the doped cell's valence edge, and their ranges are over the k-points that were run. The dopant's own are the states with over a quarter of their weight on it, within the energies that were looked at. For these levels, an edge that isn't well defined is taken as the undoped cell's, aligned by the potential at the cores, or, in a cell with no free carriers or partly filled band, as its lowest empty level, if that is higher.", "known_error": "Which of a dopant's carriers are bound, and its own levels, weren't checked against measurements, and one dopant in a cell can't be a mixture of charge states. Mo on 6.25% of In₂O₃'s In sites has no free electrons here in HSE06, though measured Mo-doped films have 2 to 5×10²⁰ cm⁻³. In our tests on F in ZnO and Al in Si, a cutoff of 620 eV with finer grids moved the meta-GGAs' change of gap, Fermi level and mass by at most 1%. For Al in 54 atoms of Si, a finer k-mesh moved HSE06's by 3%, 1% and under 1%. The array's shape matters. For 147 dopants in two shapes of cell, scaled to one concentration, r²SCAN's change of gap differed by a median of 0.012 eV (28% of it), and for one in ten by over 0.04 eV, or more than its own size. ", "r²SCAN, a meta-GGA": {"k_mesh": "6×6×6, shifted off Γ", "spin": "It was started with a moment, and the array's moments are all parallel. An edge's level is the two spins' mean.", "outcome": "The dopant mixes so strongly with the host's conduction band that its electrons are neither clearly free nor clearly bound, so they are given no number, Fermi level or mass.", "moment_bohr_magnetons": {"cell": 0.91, "in_the_dopant's_sphere": 0.13, "in_its_neighbours'": 0.4}, "conduction_edge": {"note": "It isn't well defined, since the dopant spreads its weight over levels that lie well apart.", "split_in_the_majority_spin_between": [{"shift_eV": -0.467, "weight_percent": 39}, {"shift_eV": 0.157, "weight_percent": 59}]}, "valence_edge": {"shift_eV": -0.007, "weight_kept_percent": 99, "on_the_dopant_percent": 0.7, "minority_spin_over_majority_eV": 0.02}, "gap_between_the_cell's_filled_and_empty_bands_at_the_k_points_run_eV": -0.245, "conduction_band_at_the_level_that_one_electron_for_each_dopant_would_reach": {"slope_over_the_undoped_band's": 0.96, "at_each_pair_of_k_points": [0.93, 0.93, 0.95, 0.99], "with_only_the_seven_nearest_put_down_to_the_array": 0.95, "with_the_array's_own_slowing": 0.83, "weight_kept_percent": 85, "on_the_dopant_percent": 1.0, "mostly_in_its_shell": "s", "on_the_replaced_atom_when_undoped_percent": 1.9}, "impurity_bands_in_the_gap": [{"spin": "majority", "mean_eV": 1.03, "range_eV": [0.62, 1.1], "filled_percent": 96, "on_the_dopant_percent": 26, "on_its_neighbours_percent": 48, "can_hold_electrons": 1}], "energies_looked_at_eV": [-1.1, 2.9], "notes": ["The cell's own gap is negative, as its filled and empty bands overlap."]}, "TASK, a meta-GGA made for band gaps": {"k_mesh": "6×6×6, shifted off Γ", "spin": "It was started with a moment, and the array's moments are all parallel. An edge's level is the two spins' mean.", "outcome": "It gives no free carriers.", "moment_bohr_magnetons": {"cell": 0.97, "in_the_dopant's_sphere": 0.16, "in_its_neighbours'": 0.47}, "conduction_edge": {"note": "It isn't well defined, since the dopant spreads its weight over levels that lie well apart.", "split_in_the_minority_spin_between": [{"shift_eV": -0.576, "weight_percent": 27}, {"shift_eV": 0.109, "weight_percent": 69}]}, "valence_edge": {"shift_eV": -0.004, "weight_kept_percent": 99, "on_the_dopant_percent": 0.6, "minority_spin_over_majority_eV": 0.03}, "gap_between_the_cell's_filled_and_empty_bands_at_the_k_points_run_eV": 0.018, "conduction_band_at_the_level_that_one_electron_for_each_dopant_would_reach": {"slope_over_the_undoped_band's": 0.97, "at_each_pair_of_k_points": [0.94, 0.94, 0.96, 1.0], "with_only_the_seven_nearest_put_down_to_the_array": 0.96, "with_the_array's_own_slowing": 0.85, "weight_kept_percent": 88, "on_the_dopant_percent": 0.7, "mostly_in_its_shell": "s", "on_the_replaced_atom_when_undoped_percent": 1.7}, "impurity_bands_in_the_gap": [{"spin": "majority", "mean_eV": 1.16, "range_eV": [0.87, 1.22], "filled_percent": 99, "on_the_dopant_percent": 28, "on_its_neighbours_percent": 51, "can_hold_electrons": 1}, {"spin": "minority", "mean_eV": 1.58, "range_eV": [1.24, 1.65], "filled_percent": 1, "on_the_dopant_percent": 28, "on_its_neighbours_percent": 49, "can_hold_electrons": 1}], "dopant's_own_levels": [{"shell": "s", "lies": "in the gap", "spin": "majority", "mean_eV": 1.16, "range_eV": [0.95, 1.22], "filled_percent": 98, "on_the_dopant_percent": 28}, {"shell": "s", "lies": "in the gap", "spin": "minority", "mean_eV": 1.59, "range_eV": [1.46, 1.65], "filled_percent": 0, "on_the_dopant_percent": 28}], "energies_looked_at_eV": [-1.1, 3.5]}, "LAK, a meta-GGA made for gaps and bonding": {"k_mesh": "6×6×6, shifted off Γ", "spin": "It was started with a moment, and the array's moments are all parallel. An edge's level is the two spins' mean.", "outcome": "The dopant mixes so strongly with the host's conduction band that its electrons are neither clearly free nor clearly bound, so they are given no number, Fermi level or mass.", "moment_bohr_magnetons": {"cell": 0.99, "in_the_dopant's_sphere": 0.16, "in_its_neighbours'": 0.47}, "conduction_edge": {"note": "It isn't well defined, since the dopant spreads its weight over levels that lie well apart.", "split_in_the_minority_spin_between": [{"shift_eV": -0.339, "weight_percent": 45}, {"shift_eV": 0.168, "weight_percent": 52}]}, "valence_edge": {"shift_eV": -0.005, "weight_kept_percent": 99, "on_the_dopant_percent": 0.7, "minority_spin_over_majority_eV": 0.024}, "gap_between_the_cell's_filled_and_empty_bands_at_the_k_points_run_eV": 0.075, "conduction_band_at_the_level_that_one_electron_for_each_dopant_would_reach": {"slope_over_the_undoped_band's": 0.97, "at_each_pair_of_k_points": [0.96, 0.95, 0.97, 0.98], "with_only_the_seven_nearest_put_down_to_the_array": 0.96, "with_the_array's_own_slowing": 0.86, "weight_kept_percent": 87, "on_the_dopant_percent": 0.8, "mostly_in_its_shell": "s", "on_the_replaced_atom_when_undoped_percent": 1.9}, "impurity_bands_in_the_gap": [{"spin": "majority", "mean_eV": 1.13, "range_eV": [0.82, 1.19], "filled_percent": 100, "on_the_dopant_percent": 28, "on_its_neighbours_percent": 50, "can_hold_electrons": 1}], "dopant's_own_levels": [{"shell": "s", "lies": "in the gap", "spin": "majority", "mean_eV": 1.13, "range_eV": [0.92, 1.19], "filled_percent": 100, "on_the_dopant_percent": 28}, {"shell": "s", "lies": "in the conduction band", "spin": "minority", "mean_eV": 1.67, "range_eV": [1.54, 1.73], "filled_percent": 0, "on_the_dopant_percent": 28}], "energies_looked_at_eV": [-1.0, 3.3]}, "no_result": {"HSE06": "It wasn't run in this cell."}}, "run_times": ["PBEsol relaxation of a doped cell in VASP, 6 runs (64 atoms): 216 to 462 s each on 8 vCPUs (AMD EPYC, Intel Xeon).", "r²SCAN relaxation of a doped cell in VASP, 2 runs (64 atoms): 486 to 3,836 s each on 32 vCPUs (AMD EPYC).", "r²SCAN stress of the doped cell in VASP (64 atoms): 2,329 s on 32 vCPUs (AMD EPYC).", "r²SCAN stress of the undoped cell in VASP (64 atoms): 1,333 s on 32 vCPUs (AMD EPYC).", "r²SCAN bands of the doped cell in VASP (64 atoms): 1,806 s on 32 vCPUs (AMD EPYC).", "r²SCAN bands of the undoped cell in VASP (64 atoms): 1,110 s on 32 vCPUs (AMD EPYC).", "TASK bands of the doped cell in VASP (64 atoms): 1,596 s on 32 vCPUs (AMD EPYC).", "TASK bands of the undoped cell in VASP (64 atoms): 1,050 s on 32 vCPUs (AMD EPYC).", "LAK bands of the doped cell in VASP (64 atoms): 1,908 s on 32 vCPUs (AMD EPYC).", "LAK bands of the undoped cell in VASP (64 atoms): 1,338 s on 32 vCPUs (AMD EPYC)."]}